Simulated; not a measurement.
{"formula": "Ca2Rh4Sn3", "space_group": "Cmce", "property": "Bader charges", "method": {"name": "r²SCAN, with Bader's analysis of the density", "program": "our DFT code", "known_error": "In our tests on over 100 crystals, our DFT code's and VASP's mean charges of an element differed by 0.01 e in the median, and by about 0.3 e at most, in perchlorates, where our DFT code's match a calculation with all the electrons."}, "notes": ["Sites are numbered by element in the order of the structure's list, and are given only where an element's atoms differ by 0.05 e or more.", "A Bader charge is not an oxidation state: in a salt it's usually smaller, and in an alloy it also counts how the atoms share the space.", "Our own script averages the atoms' charges, and gives any maximum of the density on a bond between two like atoms of a non-metal or metalloid to those atoms.", "Electrons between the atoms, as in an electride, count as an atom's unless the density has a maximum there.", "The values leave out spin–orbit coupling."], "values": {"mean_charges_e": {"Ca": 1.38, "Rh": -0.91, "Sn": 0.29}, "charges_of_unlike_sites_e": {"Sn1": 0.16, "Sn2": 0.36}, "mean_basin_volumes_Å3": {"Ca": 13.5, "Rh": 22.2, "Sn": 20.4}}, "structure": {"cell": {"a": 6.041, "b": 15.889, "c": 7.373}, "sites": [["Ca", "8f", 0, 0.1007, 0.4191], ["Rh", "8e", 0.25, 0.4306, 0.25], ["Rh", "8f", 0, 0.1728, 0.0226], ["Sn", "4a", 0, 0, 0], ["Sn", "8e", 0.25, 0.2658, 0.25]], "relaxed_in": "r²SCAN", "starting_structure": "a calculated one from the Open Quantum Materials Database"}, "ground_state": {"method": "r²SCAN", "program": "our DFT code", "energy_above_hull_meV_per_atom": 1, "magnetic_order": "none"}, "run_times": {"this_property": ["Our DFT code, r²SCAN single point with Bader charges (18 atoms, 240 k-points): 31 s on 16 vCPUs (Intel Xeon)."]}}